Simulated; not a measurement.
{"formula": "LaAuAl4Ge2", "space_group": "R-3m", "property": "Bader charges", "method": {"name": "r²SCAN, with Bader's analysis of the density", "program": "our DFT code", "known_error": "In our tests on over 100 crystals, our DFT code's and VASP's mean charges of an element differed by 0.01 e in the median, and by about 0.3 e at most, in perchlorates, where our DFT code's match a calculation with all the electrons."}, "notes": ["Sites are numbered by element in the order of the structure's list, and are given only where an element's atoms differ by 0.05 e or more.", "A Bader charge is not an oxidation state: in a salt it's usually smaller, and in an alloy it also counts how the atoms share the space.", "Our own script averages the atoms' charges, and gives any maximum of the density on a bond between two like atoms of a non-metal or metalloid to those atoms.", "Electrons between the atoms, as in an electride, count as an atom's unless the density has a maximum there.", "The values leave out spin–orbit coupling."], "values": {"mean_charges_e": {"La": 1.48, "Au": -4.04, "Al": 1.81, "Ge": -2.34}, "charges_of_unlike_sites_e": {"Al1": 1.89, "Al2": 1.73}, "mean_basin_volumes_Å3": {"La": 23.4, "Au": 39.4, "Al": 8.6, "Ge": 34.7}}, "structure": {"cell": {"a": 4.245, "c": 32.007}, "sites": [["La", "3a", 0, 0, 0], ["Au", "3b", 0, 0, 0.5], ["Al", "6c", 0, 0, 0.1912], ["Al", "6c", 0, 0, 0.4193], ["Ge", "6c", 0, 0, 0.2735]], "relaxed_in": "r²SCAN", "starting_structure": "a calculated one, made by putting other elements into a structure from the Materials Project or the Crystallography Open Database and relaxing it with the learned potential PET-OMat"}, "ground_state": {"method": "r²SCAN", "program": "our DFT code", "energy_above_hull_meV_per_atom": 0, "magnetic_order": "none"}, "run_times": {"this_property": ["Our DFT code, r²SCAN single point with Bader charges (8 atoms, 675 k-points): 18 s on 4 vCPUs (AMD EPYC)."]}}